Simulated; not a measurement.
{"formula": "BaInF5", "space_group": "C2/c", "property": "Bader charges", "method": {"name": "r²SCAN, with Bader's analysis of the density", "program": "our DFT code", "known_error": "In our tests on over 100 crystals, our DFT code's and VASP's mean charges of an element differed by 0.01 e in the median, and by about 0.3 e at most, in perchlorates, where our DFT code's match a calculation with all the electrons."}, "notes": ["A Bader charge is not an oxidation state: in a salt it's usually smaller, and in an alloy it also counts how the atoms share the space.", "Our own script averages the atoms' charges, and gives any maximum of the density on a bond between two like atoms of a non-metal or metalloid to those atoms.", "The remaining notes are on the crystal's structure and ground state.", "The gap of a halide in r²SCAN is typically 25 to 35% too narrow, by our tests."], "caution": "The crystal's structure or ground state is in some doubt; see the notes after the results.", "values": {"mean_charges_e": {"Ba": 1.76, "In": 2.21, "F": -0.79}, "mean_basin_volumes_Å3": {"Ba": 25.6, "In": 11.4, "F": 17.7}}, "structure": {"cell": {"a": 10.047, "b": 7.243, "c": 8.423, "beta": 114.93}, "sites": [["Ba", "4e", 0, 0.4564, 0.25], ["In", "4a", 0, 0, 0], ["F", "4e", 0, 0.0667, 0.25], ["F", "8f", 0.0086, 0.2856, 0.9735], ["F", "8f", 0.2218, 0.0152, 0.613]], "relaxed_in": "r²SCAN", "starting_structure": "a calculated one from the Alexandria database"}, "ground_state": {"method": "r²SCAN", "program": "our DFT code", "energy_above_hull_meV_per_atom": 69, "magnetic_order": "none"}, "notes_on_the_results": {"notes": ["The basins leave out 10% of the cell, where the density is under 0.001 electrons per bohr³.", "The remaining notes are on the crystal's structure and ground state.", "Another structure of this formula, one from the Materials Project in space group P2_1/c, lies 48 meV per atom below the crystal."]}, "run_times": {"this_property": ["Our DFT code, r²SCAN single point with Bader charges (14 atoms, 144 k-points): 22 s on 4 vCPUs (AMD EPYC)."]}}